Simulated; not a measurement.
{"property": "binding of a point defect to a dislocation", "host": "InP", "host_structure": "zinc-blende", "dislocation": "perfect screw dislocation", "burgers_vector": "1/2⟨110⟩, 4.18 Å long", "line": "⟨110⟩", "form": "glide set, reconstructed with a double period, which in r²SCAN lies 0.01 eV/Å above the lowest form found", "defect": "Sb in place of P", "series": ["Substitutes for P, and its vacancy, at the perfect screw dislocation (glide set) in InP, by defect", "Sb in place of P at the dislocations of InP, by dislocation"], "definition": "The defect's energy in the perfect crystal less that at its best place found at the core, each over the same cell without it, so that a positive value means attraction. The defect is defined by the atoms added and removed, and may take any shape. The main value has the Fermi level at the middle of each method's own gap, and on each side the charge that HSE06 makes stable there, among those found. The cores' own bands keep their filling.", "cell": "A periodic cell of 576 atoms, 16.7 Å long along the line, has two straight dislocations of opposite sign. Each lies 20 Å from the nearest other, and the cell was strained to cancel its mean stress, except along the line. They were begun undissociated, and the cell is too small for widely split partials. One dislocation takes the defect.", "method": "Plane-wave PAW DFT in our DFT code, at 0 K, with no vibrations or spin–orbit coupling. Every run has a cutoff of 330 eV (the middle of its fade, and below the program's default for many elements) and Gaussian smearing of 0.01 eV. r²SCAN relaxed the structures, at its own lattice. The values in HSE06 and a dielectric-dependent r²SCAN hybrid (10.3% exact exchange, which is 1/ε∞ in r²SCAN) are single points on those. Each supercell's energy follows our DFT code's search for lower electronic states, magnetic ones included. The reference is a perfect supercell of 576 atoms with the same length along the line. Forces are under 0.02 eV/Å, at the k-point (¼, ¼, ¼). Charged cells have Kumagai and Oba's correction, with r²SCAN's static permittivity (a mean of 12.7), and the two cells are aligned by the potential at the atoms farthest from the cores. A charge counts only where our own test finds its carriers bound to the defect, and not spread through the cell or along a core. A carrier that only a hybrid's own relaxation would trap is missed.", "search": "At the core the learned potential PET-MAD made 62 relaxations, from unlike sites and from random leaps. At each charge of the main search another learned potential relaxed 41 starts. DFT relaxed 20 structures: the lowest of those and some sites picked for their strain or bonding, and at other charges its own lowest and some with a bond opened. The perfect crystal was searched likewise, with 3 in DFT.", "known_errors": "This kind of calculation missed its small check against measurements. In Si, r²SCAN binds neutral O 44% and neutral B 90% more strongly than measured, and neutral Au 53% more weakly, though measurements average over sites. A weaker check of sites, mostly against images of nitride alloys, passed with 9 of 10: in eight cases in GaN, AlN and diamond (four from one experiment) r²SCAN puts the solute on the observed side of the core, as its size alone would, and in GaN it picks the dislocation that gathers more Al, but not the one that gathers more Mg. Binding energies in other hosts, and the charge levels, are unchecked. In 15 repeats, a cell with 1.8 times the atoms changed r²SCAN's binding by 0.025 eV (3%) on average, and by up to 0.08 eV (20%) for a charged dopant in GaAs. In 5, a longer line changed it by 0.016 eV (1%) on average. In 29 random cases, two searches from different seeds, one twice as wide and neither with exchanges of atoms, gave main values within 0.05 eV in 25. For a vacancy and an interstitial in SiC they differed by 0.6 and 0.7 eV (19 and 66%). In 6 cases the energy at some charge differed by over 0.1 eV, so the other charges and the levels are less sure. On 67 bindings in 14 semiconductors, r²SCAN in VASP differed by 0.024 eV (2%) on average, and at most by 0.18 eV (43%), for Cu in InP. That leaves out five in which VASP ended in another spin state, and those in which it gave no value. In 58 tests of r²SCAN, PBEsol and RPBE on small cells, these settings gave forces within 0.5% of those at 600 eV with the default cores.", "charge": {"at_the_core": 0, "in_the_perfect_crystal": 0}, "binding_energy_eV": {"r²SCAN": 0.31, "HSE06": 0.32, "dielectric-dependent r²SCAN hybrid": 0.32}, "agreement": "All find attraction. They span 0.01 eV, or 3% of their mean size.", "by_charge": {"+2": {"r²SCAN at the core": "1 P + 3 In at 2.56–2.85 Å, 0.0 μB, but not stable while the clean core is neutral, so the core itself may hold these carriers", "r²SCAN in the perfect crystal": "leaves holes in a band"}, "+1": {"r²SCAN at the core": "1 P + 3 In at 2.57–2.86 Å, 1.0 μB, but not stable while the clean core is neutral, so the core itself may hold these carriers", "r²SCAN in the perfect crystal": "not calculated"}, "0": {"r²SCAN at the core": "1 P + 3 In at 2.56–2.85 Å, 0.0 μB", "r²SCAN in the perfect crystal": "4 In at 2.75 Å, 0.0 μB", "binding_eV": {"r²SCAN": 0.31, "HSE06": 0.32}}, "−2": {"r²SCAN at the core": "changes the other dislocation's bonds, probably by passing carriers to it", "r²SCAN in the perfect crystal": "leaves electrons in a band"}}, "charge_levels": {"about": "Transitions between the charges that count, in eV above the perfect crystal's valence edge, so with no shallow, hydrogen-like ones. HSE06 has only the charges that r²SCAN makes stable, or nearly so, in or near its gap, at the core or in the crystal. The core's are given only within the window in which the clean core stays neutral, as judged by the clean array's bands and by opening a bond to trap two carriers.", "r²SCAN": {"crystal's_gap": 1.03, "in_the_perfect_crystal": "none found", "window": [0.25, 0.93], "at_the_core": "none found", "binding_eV_with_the_Fermi_level_at_the_window's_ends": [0.31, 0.31]}, "HSE06": {"crystal's_gap": 1.36, "in_the_perfect_crystal": "none found", "window": [0.55, 1.25], "at_the_core": "none found", "binding_eV_with_the_Fermi_level_at_the_window's_ends": [0.32, 0.32]}}, "by_place": {"about": "r²SCAN's binding at each unlike place that it relaxed, with the charge 0 there and in the perfect crystal.", "columns": ["x from the core's middle (Å)", "y", "the clean site's volume (% over the crystal's)", "nearest atoms", "binding (eV)"], "rows": [[0.3, -0.2, -3.9, "1 P + 3 In at 2.56–2.85 Å", 0.31], [0.3, -0.2, -4.1, "1 P + 3 In at 2.56–2.85 Å", 0.31], [3.6, -0.2, 2.3, "4 In at 2.77–2.80 Å", 0.26], [2.4, 3.1, 2.4, "4 In at 2.73–2.87 Å", 0.25], [-1.2, 3.3, 3.9, "4 In at 2.75–2.81 Å", 0.18], [-10.6, -10.3, 0.0, "4 In at 2.75–2.76 Å", 0.0, "between the dislocations"], [4.0, -0.2, -4.2, "4 In at 2.71–2.77 Å", -0.17], [0.1, -0.1, -3.9, "1 P + 3 In at 2.62–2.89 Å", -1.24]]}, "structures_in_r²SCAN": {"about": "Of the main states. Atoms are given in Å from the guest, with z along the line, and at the core y normal to {111}. The crystal's nearest neighbours are 2.56 Å apart. A Löwdin charge depends on its basis, and suits only a comparison of the two places.", "clean_core": {"period_ang": 8.35, "in_8.35_ang_of_line": {"rings_of_3_4_5_or_7_atoms": {"5": 4, "7": 8}, "atoms_without_their_four_usual_neighbours": {"In bonded to 1 In and 3 P": 2, "P bonded to 3 In and 1 P": 2}}, "shortest_and_longest_bonds_ang": {"In–P": [2.52, 2.69], "P–P": [2.26, 2.26], "In–In": [2.95, 2.95]}, "least_and_greatest_bond_angle_deg": [90, 128]}, "at_the_core": {"ang_from_the_core's_middle": 0.4, "clean_site's_Voronoi_volume_percent_over_the_crystal's": -3.9, "clean_site's_neighbours": {"In": 3, "P": 1}, "electron's_potential_energy_at_the_clean_site_over_the_far_atoms'_eV": -0.5, "nearest_atoms": "1 P + 3 In at 2.56–2.85 Å", "ang_off_its_site": 0.08, "host_atoms_that_moved_over_0.3_bonds": 0, "Lowdin_charge_e": 0.16, "moment_added_to_the_cell_muB": 0.0, "atoms": ["Sb 0.00 0.00 0.00", "P 0.11 -0.06 -2.56", "In -0.05 -2.73 0.48", "In -1.80 1.26 1.69", "In 2.38 0.99 1.21", "P 3.71 0.06 -0.82", "In 2.43 0.97 -2.81", "P 1.26 -3.50 -1.54", "P -1.57 3.64 0.67", "P -2.50 -3.27 -0.14", "P -4.05 0.16 1.31", "In -0.04 -2.49 -3.53", "P 1.12 -3.26 2.72", "In -1.62 1.18 -3.96", "In 0.86 4.35 0.08", "In 3.60 -2.49 -1.18", "P 2.16 3.45 2.03", "P 2.14 3.46 -2.13"]}, "in_the_perfect_crystal": {"nearest_atoms": "4 In at 2.75 Å", "ang_off_its_site": 0.0, "host_atoms_that_moved_over_0.3_bonds": 0, "Lowdin_charge_e": -0.02, "moment_added_to_the_cell_muB": 0.0, "relaxation_volume_from_the_cell's_pressure_ang3": 16.2, "atoms": ["Sb 0.00 0.00 0.00", "In -1.30 0.92 2.24", "In -1.30 0.92 -2.24", "In 0.00 -2.75 0.00", "In 2.60 0.92 0.00", "P 0.00 0.00 4.23", "P 0.00 0.00 -4.23", "P 3.67 0.00 2.12", "P 3.67 0.00 -2.12", "P 1.22 -3.46 2.12", "P 1.22 -3.46 -2.12", "P 2.44 3.46 0.00", "P -2.45 -3.46 0.00", "P -1.23 3.46 2.12", "P -1.23 3.46 -2.12", "P -3.68 0.00 -2.12", "P -3.68 0.00 2.12"]}}, "run_times": ["r²SCAN relaxation of the host alone in the dipole's cell, with a search for lower electronic states, in our DFT code (576 atoms): 54 s on one H200.", "a search of a defect's sites and shapes, with the learned potential PET-MAD, 2 runs (576 atoms): 169 to 281 s each on 16 vCPUs (AMD EPYC, AMD EPYC 9755).", "r²SCAN relaxation of the defect in the dipole's cell, with a search for lower electronic states, in our DFT code, 20 runs (576 atoms): 52 to 184 s each on one H100.", "relaxations with a learned potential, and not DFT, 7 runs (576 atoms): 2 to 16 s each on one shared H100.", "r²SCAN relaxation of the host after the guest has left, in the dipole's cell, with a search for lower electronic states, in our DFT code (576 atoms): 67 s on one H100.", "HSE06 single point of the defect in the dipole's cell, with a search for lower electronic states, in our DFT code, 3 runs (576 atoms): 125 s each on one H100.", "HSE06 single point of the host alone in the dipole's cell, with a search for lower electronic states, in our DFT code (576 atoms): 109 s on one H200.", "r²SCAN relaxation of carriers that the clean core traps, in the dipole's cell, with a search for lower electronic states, in our DFT code, 3 runs (576 atoms): 59 to 450 s each on one H200.", "r²SCAN relaxation of carriers that the clean core traps, in the dipole's cell, with a search for lower electronic states, in our DFT code (576 atoms): 65 s on one H100.", "HSE06 single point of carriers that the clean core traps, in the dipole's cell, with a search for lower electronic states, in our DFT code, 2 runs (576 atoms): 107 to 114 s each on one H200.", "dielectric-dependent r²SCAN hybrid single point of the defect in the dipole's cell, with a search for lower electronic states, in our DFT code (576 atoms): 169 s on one H100.", "dielectric-dependent r²SCAN hybrid single point of the host alone in the dipole's cell, with a search for lower electronic states, in our DFT code (576 atoms): 151 s on one H100.", "r²SCAN relaxation of the host alone in the perfect supercell, with a search for lower electronic states, in our DFT code (576 atoms): 46 s on one H100.", "r²SCAN relaxation of the defect in the perfect supercell, with a search for lower electronic states, in our DFT code, 3 runs (576 atoms): 48 to 70 s each on one H100.", "HSE06 single point of the defect in the perfect supercell, with a search for lower electronic states, in our DFT code (576 atoms): 122 s on one H100.", "HSE06 single point of the host alone in the perfect supercell, with a search for lower electronic states, in our DFT code (576 atoms): 111 s on one H200.", "dielectric-dependent r²SCAN hybrid single point of the defect in the perfect supercell, with a search for lower electronic states, in our DFT code (576 atoms): 166 s on one H100.", "dielectric-dependent r²SCAN hybrid single point of the host alone in the perfect supercell, with a search for lower electronic states, in our DFT code (576 atoms): 148 s on one H200."]}